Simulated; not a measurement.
{"material": "amorphous HfSiO₄", "defect": "Sb in place of Hf", "method": "These results are calculated by density functional theory, in the hybrid HSE06 unless a key names another functional. The film is modelled by 6 periodic cells, with no surface, which were chosen from 8 for a low energy, a wide gap and few dangling bonds. First the learned potential PET-MAD-S 1.6 quenched them from the melt at about 70 K/ps, with springs to keep hot anions from pairing. r²SCAN then aged each by keeping whichever of over 100 local disturbances lowered it, and r²SCAN+rVV10 relaxed it to zero stress. Plain r²SCAN then relaxed its atoms once more. Each site is a random Hf atom of a cell. The film only relaxes about the defect, and isn't melted or annealed with it, so an impurity that was there during growth may be bonded otherwise. Our plane-wave PAW DFT code relaxed each charge at fixed volume and spin, first in r²SCAN (500 eV) from distorted starts and from the neighbouring charges' structures, and then in HSE06 (450 eV) from the best of those, at Γ. Spin–orbit coupling and zero-point motion are left out. Charged cells have Kumagai and Oba's correction, and vertical levels that of Gake et al., both in our own code, with the film's dielectric constants from perturbation theory in r²SCAN, at Γ in one to three of its cells.", "known_error": "In our tests, mostly on vacancies, H and main-group guests in oxides and nitrides, a site's thermodynamic level in HSE06 moved by 0.05 eV in VASP at the same structures (root mean square), by 0.2 in a cell four times as large, and by 0.2 with 60% more starts, which moved a mean of six sites by 0.1. Most hardly moved, and a few by 1 eV or more. Those starts moved HSE06's vertical levels by 0.4 eV, and formation energies in both HSE06 and r²SCAN by 0.2, apart from two sites in Si₃N₄. Where we compared them, HSE06's gaps of such cells lay from about 1.5 eV under measured ones (SiO₂ and AlN) to about 1 over (Nb₂O₅), so whether a level near an edge is in a real film's gap isn't settled.", "check_against_measurements": "In HSE06, eleven vertical levels in amorphous oxides were 0.9 eV from measured absorption, photoemission and detrapping energies (root mean square), which misses our bar of 0.6, though an absorption also has the attraction that these leave out. The error in a change was 1.2 eV, against 2.1 for predicting none. HSE06's thermodynamic levels in two silicate glasses failed against redox potentials in melts: under 80% of pairs were in order, and changes were worse than predicting none. A melt compensates each charge and these cells don't, and the errors follow the defect's charge, by about 1 eV for each unit.", "definitions": "A level is the Fermi level at which two relaxed charges are equal in energy, whatever barrier lies between them. A vertical level keeps the atoms of its first charge, and has no attraction between electron and hole. Each method's edges are its own highest filled and lowest empty levels of the same cell with nothing added. They can be tail states, and they and the film's own traps can lie on the miscoordinated atoms that a fast quench leaves. U is the level at which a charge gains an electron less that at which it loses one. It is given only at sites where every carrier is on or beside the defect, and the spin on the Sb changes in both steps with no bond between anions made or broken, so its mean needn't be the difference of the mean levels. A carrier counts as spread if under about half of it lies in a sphere of 15 atoms' volume. So small a cell can't hold a shallow, hydrogen-like state. A state with no unpaired electron is spin-restricted. Each method has its own state of each charge, which is the lowest that it found, except that one with a spread carrier has to be 0.7 eV lower to count, and one with a carrier trapped elsewhere 0.5 eV. Charges that weren't tried can be lower, as the film itself can trap further carriers. A bond is any contact within 0.45 Å of the covalent radii's sum that no third atom bridges at over 80°. Formation energies have the Fermi level at the method's own valence edge, and exchange atoms with rhombohedral Sb and hcp Hf. They leave out what the glass itself gained, where undoing the defect shows a gain. If the Sb held all the change, its formal valence would be the charge plus 4. An atom's spin or share is that in its Voronoi cell.", "charges_tried": ["+1", "0", "−1"], "site": "1 of 6", "place_angstrom": [2.84, 6.57, 9.41], "bonds_of_the_Hf_that_was_there_in_r2scan": "O at 1.96, O at 1.99, O at 2.05, O at 2.06, O at 2.17 Å", "the_host_cells_atoms_by_number_of_bonds_in_r2scan": {"Hf": {"5": 2, "6": 12, "7": 2, "8": 2}, "O": {"2": 36, "3": 31, "4": 5}, "Si": {"4": 17, "5": 1}}, "structure_before_relaxing_made_from_the_r2scan_host": {"lattice_angstrom": [[11.572, 0.355, 0.356], [0.357, 11.033, -0.283], [0.352, -0.285, 11.253]], "positions_angstrom": {"Hf1": [3.25, 3.2, 6.67], "Hf2": [8.77, 5.44, 6.01], "Hf3": [0.59, 6.2, 6.61], "Hf4": [2.67, 8.62, 6.15], "Hf5": [0.67, 9.71, -0.12], "Hf6": [3.5, 2.41, 3.36], "Hf7": [0.32, 1.63, 1.77], "Hf8": [6.57, 3.13, 6.55], "Hf9": [3.47, 0.75, 0.31], "Hf10": [0.49, 3.52, 4.79], "Hf11": [5.27, 6.72, 6.67], "Hf12": [10.59, 7.65, 10.1], "Hf13": [1.68, 0.74, 9.2], "Hf14": [11.48, 4.37, 10.07], "Hf15": [1.31, 0.48, 5.88], "Hf16": [6.05, 4.79, 9.26], "Hf17": [9.54, 1.51, 6.75], "O18": [0.95, 11.45, 3.17], "O19": [2.25, 2.2, 5.0], "O20": [1.36, 9.3, 1.7], "O21": [9.23, 7.22, 6.86], "O22": [10.44, 0.63, 1.52], "O23": [2.72, 4.37, 1.02], "O24": [3.57, 7.61, -0.39], "O25": [12.03, 2.6, 9.55], "O26": [6.79, 7.86, 6.3], "O27": [2.51, 6.87, 7.48], "O28": [1.27, 7.74, 10.05], "O29": [8.77, 8.81, 4.76], "O30": [7.35, 1.3, 6.93], "O31": [4.82, 6.25, 8.56], "O32": [0.79, 5.78, 1.98], "O33": [4.19, 7.6, 5.08], "O34": [7.98, 6.93, 1.69], "O35": [8.7, 7.55, 10.51], "O36": [-0.24, 2.93, 3.08], "O37": [8.14, 6.01, 4.29], "O38": [10.87, 5.4, 5.78], "O39": [4.35, 8.7, 7.47], "O40": [11.38, 2.32, 6.17], "O41": [5.96, 10.83, 7.88], "O42": [2.33, 1.64, 7.45], "O43": [4.88, 3.63, 7.69], "O44": [1.59, -0.82, 7.57], "O45": [10.54, 9.04, 8.75], "O46": [7.94, 2.31, 10.97], "O47": [0.63, 8.27, 6.69], "O48": [7.37, 4.51, 2.29], "O49": [1.61, 0.21, 11.35], "O50": [9.88, 5.38, 2.55], "O51": [4.13, 5.16, 5.46], "O52": [1.75, 9.58, 4.54], "O53": [8.53, -0.8, 2.84], "O54": [9.13, 0.39, 5.13], "O55": [3.86, 10.68, 9.33], "O56": [8.26, 9.83, 7.06], "O57": [7.31, 3.33, 8.68], "O58": [2.26, 4.65, 9.83], "O59": [8.8, 3.46, 6.42], "O60": [4.78, 4.02, 10.45], "O61": [3.35, 6.24, 2.9], "O62": [3.01, 2.12, 10.37], "O63": [1.59, 4.37, 6.51], "O64": [11.44, 6.11, 8.83], "O65": [4.05, 9.95, 0.64], "O66": [9.31, 1.62, 8.73], "O67": [11.15, 5.99, 11.46], "O68": [11.04, 9.53, 3.81], "O69": [12.18, 10.65, 9.55], "O70": [4.76, 1.98, 5.74], "O71": [7.08, 1.96, 2.25], "O72": [11.33, 11.1, 6.94], "O73": [7.05, 5.64, 10.69], "O74": [2.15, 4.15, 3.54], "O75": [9.59, 4.01, 9.84], "O76": [5.38, 1.24, 0.36], "O77": [3.33, -0.32, 5.83], "O78": [6.33, 10.63, 5.29], "O79": [10.3, 9.41, 0.4], "O80": [6.86, 3.3, 4.59], "O81": [6.02, 8.14, 0.68], "O82": [4.99, 3.48, 2.77], "O83": [5.7, 8.91, 9.7], "O84": [4.37, 0.65, 3.6], "O85": [2.46, 1.77, 1.84], "O86": [7.9, 0.17, 0.53], "O87": [1.85, 6.72, 5.0], "O88": [11.48, 3.96, 0.87], "O89": [6.81, 5.27, 6.91], "Si90": [6.59, 3.31, 3.01], "Si91": [7.07, 10.86, 6.71], "Si92": [3.26, 3.67, 10.72], "Si93": [2.26, 5.2, 2.3], "Si94": [9.12, -0.37, 1.41], "Si95": [0.91, 9.81, 3.16], "Si96": [11.12, 5.43, 1.56], "Si97": [4.96, 9.76, 8.54], "Si98": [8.31, 8.41, 6.26], "Si99": [9.52, 10.05, 4.04], "Si100": [4.74, 8.7, -0.11], "Si101": [7.26, 7.19, 0.26], "Si102": [11.75, 9.94, 8.05], "Si103": [6.94, 1.49, 0.7], "Si104": [8.58, 2.77, 9.56], "Si105": [3.35, 6.29, 4.53], "Si106": [4.61, 0.39, 5.17], "Si107": [8.31, 5.74, 2.7], "Sb108": [2.84, 6.57, 9.41]}}, "gap_in_hse06_ev": 5.88, "gap_in_r2scan_ev": 4.72, "levels": [{"charges": "+1/0", "above_valence_edge_in_hse06_ev": 3.05, "below_conduction_edge_in_hse06_ev": 2.83, "above_valence_edge_in_r2scan_ev": 2.11}, {"charges": "0/−1", "above_valence_edge_in_hse06_ev": 2.19, "below_conduction_edge_in_hse06_ev": 3.69, "above_valence_edge_in_r2scan_ev": 1.45}, {"charges": "+1/−1", "above_valence_edge_in_hse06_ev": 2.62, "below_conduction_edge_in_hse06_ev": 3.26, "above_valence_edge_in_r2scan_ev": 1.78}], "vertical_levels": [{"from_charge": "+1", "to_charge": "0", "above_valence_edge_in_hse06_ev": 4.81, "below_conduction_edge_in_hse06_ev": 1.07}, {"from_charge": "0", "to_charge": "+1", "above_valence_edge_in_hse06_ev": 0.78, "below_conduction_edge_in_hse06_ev": 5.1}, {"from_charge": "0", "to_charge": "−1", "above_valence_edge_in_hse06_ev": 3.76, "below_conduction_edge_in_hse06_ev": 2.12}, {"from_charge": "−1", "to_charge": "0", "above_valence_edge_in_hse06_ev": 0.86, "below_conduction_edge_in_hse06_ev": 5.02}], "u_by_charge_in_hse06_ev": {"0": -0.85}, "states_in_hse06": [{"charge": "+1", "unpaired_electrons": 0, "lowest_of_the_charges_tried_at_fermi_levels": "below 2.62 eV", "formation_energy_in_r2scan_ev": 5.57, "correction_included_in_hse06_ev": 0.09, "bonds_of_the_added_Sb": "O at 1.89, O at 1.90, O at 1.96, O at 1.96, O at 2.02 Å", "unpaired_electrons_tried_in_either_method": [0], "starts": {"HSE06": 1, "r²SCAN": 8}, "largest_force_ev_per_angstrom": 0.033, "relaxed_positions_of_atoms_that_moved_over_0.15_angstrom": {"O24": [3.6, 7.46, -0.32], "O27": [2.51, 6.73, 7.57], "O28": [1.47, 7.73, 10.02], "O58": [2.42, 4.8, 9.83], "O65": [3.9, 9.91, 0.55]}}, {"charge": "0", "unpaired_electrons": 1, "carriers": "on or beside the defect", "formation_energy_in_r2scan_ev": 7.68, "bonds_of_the_added_Sb": "O at 1.93, O at 2.00, O at 2.02, O at 2.25, O at 2.26 Å", "atoms_with_most_spin": [{"atom": "Sb108", "spin": 0.36}, {"atom": "O58", "spin": 0.2, "from_the_added_atom_angstrom": 2.2, "bonds": "Si at 1.66, Sb at 2.25, Hf at 2.27 Å"}, {"atom": "O24", "spin": 0.14, "from_the_added_atom_angstrom": 2.0, "bonds": "Si at 1.67, Sb at 2.00, Hf at 2.64 Å"}], "unpaired_electrons_tried_in_either_method": [1], "starts": {"HSE06": 1, "r²SCAN": 13}, "largest_force_ev_per_angstrom": 0.025, "relaxed_positions_of_atoms_that_moved_over_0.15_angstrom": {"Hf5": [0.86, 9.57, -0.12], "O24": [3.19, 8.43, -0.64], "O25": [11.97, 2.49, 9.67], "O28": [1.15, 7.54, 10.04], "O31": [4.95, 6.4, 8.65], "O34": [7.74, 6.94, 1.77], "O35": [8.61, 7.57, 10.64], "O44": [1.76, -0.69, 7.54], "O45": [10.37, 9.04, 8.81], "O47": [0.67, 8.28, 6.9], "O49": [1.72, 0.1, 11.34], "O55": [3.96, 10.79, 9.32], "O58": [2.08, 4.54, 9.75], "O60": [4.65, 4.17, 10.4], "O61": [3.23, 6.32, 2.94], "O65": [4.35, 10.14, 0.74], "O69": [12.28, 10.48, 9.54], "O73": [7.15, 5.48, 10.69], "O75": [9.58, 4.0, 9.68], "O76": [5.47, 1.35, 0.26], "O81": [5.7, 7.85, 0.49], "O83": [5.82, 9.06, 9.67], "O84": [4.43, 0.81, 3.57], "Si100": [4.73, 8.9, -0.2], "Si101": [7.14, 7.1, 0.26], "Si102": [11.58, 9.88, 8.14]}}, {"charge": "−1", "unpaired_electrons": 0, "carriers": "on or beside the defect", "lowest_of_the_charges_tried_at_fermi_levels": "above 2.62 eV", "formation_energy_in_r2scan_ev": 9.13, "correction_included_in_hse06_ev": 0.17, "bonds_of_the_added_Sb": "O at 1.99, O at 2.03, O at 2.13, O at 2.40 Å", "unpaired_electrons_tried_in_either_method": [0, 2], "starts": {"HSE06": 1, "r²SCAN": 20}, "largest_force_ev_per_angstrom": 0.039, "relaxed_positions_of_atoms_that_moved_over_0.15_angstrom": {"Hf4": [2.64, 8.62, 6.3], "Hf5": [1.04, 9.48, -0.12], "Hf6": [3.49, 2.57, 3.32], "Hf9": [3.57, 0.89, 0.31], "Hf12": [10.48, 7.63, 10.23], "O20": [1.47, 9.21, 1.79], "O22": [10.39, 0.8, 1.6], "O23": [2.63, 4.51, 0.97], "O24": [3.07, 8.64, -0.6], "O25": [11.89, 2.42, 9.73], "O27": [2.55, 6.82, 7.62], "O28": [1.1, 7.48, 10.06], "O31": [5.22, 6.47, 8.59], "O34": [7.63, 6.95, 1.82], "O35": [8.59, 7.59, 10.74], "O43": [4.9, 3.81, 7.64], "O44": [1.79, -0.68, 7.53], "O45": [10.33, 9.04, 8.86], "O47": [0.65, 8.27, 6.94], "O50": [9.78, 5.54, 2.59], "O55": [3.96, 10.82, 9.33], "O58": [1.94, 4.39, 9.73], "O60": [4.57, 4.16, 10.33], "O61": [3.2, 6.34, 2.93], "O64": [11.26, 6.09, 8.86], "O65": [4.38, 10.2, 0.83], "O67": [10.97, 5.9, 11.46], "O69": [12.34, 10.42, 9.55], "O72": [11.31, 11.04, 7.09], "O73": [7.11, 5.47, 10.75], "O75": [9.55, 4.01, 9.64], "O76": [5.47, 1.37, 0.22], "O77": [3.37, -0.2, 5.66], "O79": [10.49, 9.47, 0.42], "O81": [5.6, 7.85, 0.49], "O83": [5.77, 9.1, 9.72], "O84": [4.5, 0.9, 3.58], "O87": [1.8, 6.76, 5.14], "Si92": [3.09, 3.71, 10.67], "Si100": [4.65, 8.97, -0.15], "Si101": [7.06, 7.12, 0.3], "Si102": [11.55, 9.86, 8.18], "Si106": [4.68, 0.52, 5.12], "Sb108": [2.87, 6.6, 9.58]}}]}